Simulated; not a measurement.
{"formula": "K2MnZr2S6", "space_group": "C2/m", "property": "orbital make-up of the electronic states", "method": {"name": "r²SCAN+rVV10, with Löwdin's projections of the states", "program": "our DFT code", "known_error": "In our tests on 61 crystals, our DFT code and VASP agreed within 0.05 eV on a centre and 1 point on a share nine times in ten, but another choice of orbitals often changes a share by 10 to 60% of itself, and typically moves a centre by 0.1 eV, or by 0.3 for an early metal's d and 0.7 for a metal's p."}, "notes": ["Our DFT code projects the states on free atoms' orbitals, made orthogonal by Löwdin's method, and our own script averages over energy, so counts and shares are approximate.", "A shell's centre is the mean energy of the middle 80% of its filled states, over all its element's atoms, and its marks are the means around their 10% and 90% points. Its count includes its share of the bonds, so a formally empty shell has one too.", "Energies are from the valence-band top, and states are counted down to −12 eV, or −17 for K 3p, Zr 4d and S 3p. A shell may have gaps between its marks, so its centre is a mean and needn't be a level. Weight in a distant band can pull a mark far out, and the centre too.", "The shares of the highest filled and the lowest empty state are means over any states that are degenerate with them. Those within 0.3 eV can differ, since a flatter band nearby can outweigh that state.", "The rest of the states lies in shells that aren't named, such as most elements' outer s, or in no orbital, as between the atoms. Most metals' empty p shells aren't projected on, so their neighbours' counts and shares take in part of that weight.", "The remaining notes are on the crystal's structure and ground state.", "Without a U, the gap in r²SCAN+rVV10 of a compound with moments on an open d shell can be several times too narrow.", "r²SCAN+rVV10 can choose the wrong magnetic order, or give one to a crystal that really has none."], "structure": {"cell": {"a": 6.459, "b": 11.199, "c": 7.702, "beta": 105.88}, "sites": [["K", "4g", 0, 0.1642, 0], ["Mn", "2c", 0, 0, 0.5], ["Zr", "4h", 0, 0.3333, 0.5], ["S", "4i", 0.276, 0, 0.3071], ["S", "8j", 0.2324, 0.1689, 0.6929]], "relaxed_in": "r²SCAN+rVV10", "starting_structure": "a calculated one from the Alexandria database"}, "values": {"filled_shells": {"K 3p": {"electrons_per_atom": 6.0, "centre_eV": -13.71, "lower_mark_eV": -13.9, "upper_mark_eV": -13.2}, "Mn 3d": {"electrons_per_atom": 5.3, "centre_eV": -2.53, "lower_mark_eV": -3.9, "upper_mark_eV": -0.5}, "Zr 4d": {"electrons_per_atom": 2.6, "centre_eV": null, "lower_mark_eV": null, "upper_mark_eV": -1.9}, "S 3p": {"electrons_per_atom": 4.9, "centre_eV": -2.63, "lower_mark_eV": -4.1, "upper_mark_eV": -1.1}}, "shares_within_0.3_eV_of_the_valence_band_top_percent": {"S 3p": 57, "Mn 3d": 32, "Zr 4d": 7, "the rest": 4}, "shares_within_0.3_eV_of_the_conduction_band_bottom_percent": {"Zr 4d": 65, "S 3p": 15, "Mn 3d": 8, "the rest": 11}, "shares_of_the_highest_filled_state_percent": {"S 3p": 61, "Mn 3d": 31, "Zr 4d": 5, "the rest": 3}, "shares_of_the_lowest_empty_state_percent": {"Zr 4d": 64, "S 3p": 15, "Mn 3d": 9, "the rest": 12}}, "ground_state": {"method": "r²SCAN+rVV10", "program": "our DFT code", "energy_above_hull_meV_per_atom": 0, "magnetic_order": "antiferromagnetic"}, "notes_on_the_results": {"notes": ["Part of Zr 4d lies far down, among the s bands, which pull its lower mark down to −10.5 eV, and can pull its centre too, which comes out at −3.79 eV, so neither is given as a value.", "The highest energy at which K 3p holds most of the states is −13.53 eV, and the next band begins 0.15 eV above that."]}, "run_times": {"this_property": ["Our DFT code, r²SCAN+rVV10 single point with density of states (22 atoms, 48 k-points, 378-point k-mesh for the density of states, spin-polarised): 2.7 min on 16 vCPUs (Intel Xeon)."]}}